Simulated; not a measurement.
{"material": "amorphous Al₀.₉Pr₀.₁O₁.₅ on GaN", "family": "amorphous insulators on GaN and silicon carbide", "design": {"channel": "GaN", "host": "Al", "guest": "Pr", "share": 0.1, "nitrogen": 0}, "what": "one cell of amorphous Al₀.₉Pr₀.₁O₁.₅", "formula": "Al43Pr5O72", "method": "Quenched from the melt with the learned potential PET-MAD, which also gave the vibrations, and relaxed with its cell in r²SCAN (our DFT code). The gap with vibrations is from one snapshot, so its difference from the gap at rest is noisy. A gap is at Γ. It passes over one filled level for every 20 anions, and up to as many empty ones that are spread over fewer than ten atoms. Our DFT code is version 0.2.0, and VASP is version 6.6.1, in our patched build r10. PET-MAD gives forces in two ways, as the gradient of its energy and by a quicker direct prediction, which needn't agree with it. This cell was quenched with the gradient, and the glasses in the method's own check against measurements with the direct forces. The optical permittivity is from r²SCAN in VASP.", "check_against_measurements": {"summary": "Barriers for holes were compared with 18 photoemission values from three groups, mostly of simple oxides on GaN. A change of insulator within one group's values was 0.63 eV off, against 1.03 eV for predicting no change, but among the metal oxides alone it was hardly better than predicting no change. Barriers for electrons failed the same check (1.6 eV off, no better than no change), and oxynitrides, the interface's own dipole and the other properties are unchecked.", "properties": {"barrier for holes": {"bar": "missed, with an error in a change of 0.63 eV, where 0.5 was allowed and predicting no change gives 1.03", "least_change_taken_as_resolved": "0.65 eV"}}, "failed": {"barrier for electrons": "an error in a change of 1.63 eV, against a bar of 0.50 and 1.60 for predicting no change"}}, "known_limit": "Against 12 measured cases on GaN and SiC, ten of this method's conduction edges were within about 0.8 eV, as often high as low. MgO's was about 3 eV too low, and that of an oxide of Al and Ti 1.5 eV too high. So a change in the barrier for electrons between insulators was no better than predicting none. Where our DFT code holds a lanthanide's 4f shell in the core, it uses pslibrary's PAW files with an added f projector. That projector was set by agreement with VASP, so a repeat in VASP isn't wholly independent.", "caveats": ["The learned potential treated Pr as La. DFT has Pr with its 4f shell in the core, so the edges leave out any 4f levels.", "By our own rule, a cell is partly crystallised if its cations' strongest Bragg peak is over half a perfect crystal's. Glassy ones have 0.15 to 0.4 of it, and some lie between.", "The hybrid's gaps of these glasses can miss those of real films by about 2 eV either way. Silica's is 9.9 eV against a measured 8.9 (Afanas'ev and Stesmans, 2000), and MgO's barriers on GaN are 2.3 eV for holes and 0.1 for electrons, against a measured 1.2 and 2.8 (Supardan and colleagues, 2019)."], "quench_ps": 13.8, "partly_crystallised": false, "density_g_cm3": 3.534, "optical_permittivity_zz": 2.901, "gap_ev": {"r2scan": 4.23, "hse06": 5.267, "dielectric_dependent_pbe0": 6.934, "dielectric_dependent_pbe0_with_vibrations": 6.521}, "cations": {"Al": {"anions_around": 4.419, "median_bond_angstrom": 1.798}, "Pr": {"anions_around": 7.6, "median_bond_angstrom": 2.518}}, "largest_force_left_ev_angstrom": 0.056, "structure_from_learned_potential": {"lattice_angstrom": [[11.254, 0.0, 0.0], [0.0, 11.254, 0.0], [0.0, 0.0, 11.254]], "sites_fractional": [["Al", 0.9823, 0.9082, 0.287], ["O", 0.3217, 0.0118, 0.1042], ["Al", 0.4199, 0.8918, 0.0367], ["O", 0.6809, 0.0071, 0.7377], ["O", 0.6724, 0.9038, 0.3386], ["O", 0.3673, 0.6201, 0.9335], ["O", 0.0232, 0.7106, 0.5692], ["Al", 0.019, 0.2323, 0.4377], ["O", 0.5428, 0.5195, 0.0932], ["Al", 0.6228, 0.5571, 0.237], ["O", 0.174, 0.5235, 0.5075], ["Pr", 0.1427, 0.9152, 0.83], ["O", 0.3007, 0.1248, 0.3171], ["O", 0.5242, 0.7781, 0.9789], ["Al", 0.1605, 0.7545, 0.5076], ["O", 0.7726, 0.4222, 0.7059], ["O", 0.1123, 0.6665, 0.147], ["O", 0.1085, 0.3256, 0.3516], ["O", 0.3344, 0.909, 0.8978], ["O", 0.0427, 0.9687, 0.0025], ["O", 0.9052, 0.4969, 0.4941], ["O", 0.7329, 0.892, 0.0909], ["O", 0.4923, 0.2951, 0.2081], ["O", 0.9193, 0.7704, 0.2626], ["O", 0.7638, 0.6108, 0.2671], ["Al", 0.6719, 0.0016, 0.1957], ["Al", 0.3779, 0.4026, 0.188], ["O", 0.6876, 0.2135, 0.8231], ["Al", 0.2184, 0.3885, 0.4484], ["Al", 0.4867, 0.6809, 0.8554], ["Al", 0.4475, 0.0755, 0.6444], ["Pr", 0.1176, 0.3046, 0.968], ["Al", 0.1608, 0.0282, 0.0911], ["O", 0.0956, 0.0968, 0.443], ["O", 0.6703, 0.564, 0.5739], ["O", 0.1478, 0.2824, 0.7588], ["Al", 0.6637, 0.0931, 0.9279], ["Al", 0.5437, 0.5861, 0.4844], ["O", 0.5343, 0.6986, 0.2276], ["O", 0.4294, 0.5104, 0.5577], ["O", 0.3381, 0.7841, 0.1286], ["Al", 0.2483, 0.0221, 0.4363], ["Al", 0.7159, 0.5729, 0.7258], ["O", 0.8986, 0.2038, 0.3409], ["Al", 0.3595, 0.0687, 0.908], ["O", 0.3216, 0.0878, 0.5557], ["O", 0.9418, 0.3065, 0.8294], ["O", 0.5142, 0.7393, 0.4617], ["Al", 0.8366, 0.9927, 0.7715], ["O", 0.2811, 0.3072, 0.5619], ["Al", 0.0348, 0.9929, 0.5559], ["O", 0.1657, 0.9085, 0.523], ["O", 0.6602, 0.1431, 0.2947], ["O", 0.7605, 0.419, 0.959], ["Al", 0.6828, 0.7941, 0.9781], ["Al", 0.2941, 0.5622, 0.6051], ["Al", 0.7012, 0.145, 0.6589], ["Al", 0.8922, 0.7628, 0.6397], ["Al", 0.6304, 0.8598, 0.7018], ["Al", 0.767, 0.9249, 0.4623], ["O", 0.1053, 0.1535, 0.1759], ["O", 0.0988, 0.0847, 0.6761], ["Al", 0.8927, 0.9282, 0.041], ["Al", 0.4243, 0.6465, 0.113], ["Al", 0.5261, 0.8261, 0.321], ["O", 0.7222, 0.3815, 0.1895], ["O", 0.3339, 0.5473, 0.184], ["O", 0.2946, 0.7231, 0.588], ["O", 0.9166, 0.7682, 0.0275], ["O", 0.8655, 0.1296, 0.6962], ["O", 0.3202, 0.3633, 0.3351], ["O", 0.4993, 0.9307, 0.6221], ["O", 0.6045, 0.5701, 0.8407], ["O", 0.1688, 0.7225, 0.3594], ["O", 0.1244, 0.7261, 0.8974], ["O", 0.7105, 0.8083, 0.827], ["O", 0.9468, 0.9041, 0.6958], ["O", 0.9313, 0.2844, 0.0952], ["Pr", 0.0012, 0.5881, 0.3291], ["Al", 0.2172, 0.2466, 0.2521], ["O", 0.3798, 0.9176, 0.3669], ["Al", 0.6518, 0.5279, 0.9843], ["Al", 0.2194, 0.6007, 0.8842], ["Al", 0.2401, 0.1922, 0.6654], ["O", 0.5108, 0.7373, 0.7116], ["O", 0.5631, 0.4907, 0.3651], ["Pr", 0.4846, 0.3075, 0.4501], ["Al", 0.7901, 0.3296, 0.8328], ["O", 0.1018, 0.5135, 0.9446], ["O", 0.3592, 0.1314, 0.7639], ["O", 0.9003, 0.0133, 0.1894], ["O", 0.7491, 0.8255, 0.5853], ["O", 0.2097, 0.1079, 0.9471], ["O", 0.9279, 0.9335, 0.4403], ["O", 0.8191, 0.0166, 0.9238], ["O", 0.9942, 0.2923, 0.5757], ["O", 0.9228, 0.548, 0.1097], ["Al", 0.8439, 0.4117, 0.0978], ["Al", 0.4331, 0.7942, 0.584], ["O", 0.2653, 0.3151, 0.1196], ["O", 0.5544, 0.1808, 0.6108], ["Al", 0.0039, 0.2143, 0.7132], ["O", 0.2267, 0.5462, 0.7401], ["Al", 0.9486, 0.1664, 0.1932], ["O", 0.5179, 0.9485, 0.1851], ["Al", 0.203, 0.7687, 0.2129], ["Al", 0.0337, 0.6488, 0.0164], ["Al", 0.3869, 0.0165, 0.244], ["Al", 0.6353, 0.2525, 0.1781], ["O", 0.7132, 0.3101, 0.4868], ["O", 0.7227, 0.6553, 0.035], ["O", 0.5129, 0.041, 0.9433], ["O", 0.7445, 0.0727, 0.5123], ["O", 0.132, 0.9177, 0.2243], ["Al", 0.7574, 0.1861, 0.4069], ["Pr", 0.021, 0.4921, 0.6761], ["O", 0.8566, 0.6395, 0.7267], ["Al", 0.7712, 0.4419, 0.5412], ["Al", 0.8336, 0.6886, 0.1488], ["O", 0.6791, 0.134, 0.0816]]}, "structure_after_r2scan": {"lattice_angstrom": [[11.266, 0.085, 0.211], [0.085, 11.268, -0.002], [0.211, -0.002, 11.171]], "sites_fractional": [["Al", 0.9798, 0.9079, 0.2847], ["O", 0.3211, 0.0096, 0.1023], ["Al", 0.4197, 0.8906, 0.0316], ["O", 0.6785, 0.0113, 0.7383], ["O", 0.672, 0.9068, 0.3383], ["O", 0.3636, 0.6164, 0.923], ["O", 0.0233, 0.7067, 0.5657], ["Al", 0.0152, 0.2332, 0.4413], ["O", 0.5452, 0.5232, 0.0945], ["Al", 0.6284, 0.5504, 0.2373], ["O", 0.1768, 0.5226, 0.5043], ["Pr", 0.1441, 0.9178, 0.8282], ["O", 0.2951, 0.12, 0.3169], ["O", 0.5245, 0.7731, 0.9802], ["Al", 0.1617, 0.7549, 0.5058], ["O", 0.7818, 0.4222, 0.7073], ["O", 0.1143, 0.6666, 0.1405], ["O", 0.1065, 0.3238, 0.3525], ["O", 0.3358, 0.9077, 0.8939], ["O", 0.0414, 0.9704, 0.0012], ["O", 0.9095, 0.4926, 0.489], ["O", 0.7312, 0.8943, 0.0894], ["O", 0.4923, 0.3004, 0.2066], ["O", 0.9156, 0.7719, 0.2639], ["O", 0.7641, 0.6105, 0.2698], ["Al", 0.6684, 0.0047, 0.1958], ["Al", 0.3734, 0.4024, 0.1876], ["O", 0.6845, 0.2163, 0.8209], ["Al", 0.2138, 0.3829, 0.4499], ["Al", 0.4864, 0.679, 0.8551], ["Al", 0.4471, 0.0763, 0.6419], ["Pr", 0.1153, 0.3039, 0.9691], ["Al", 0.1594, 0.0267, 0.0895], ["O", 0.0932, 0.0984, 0.4507], ["O", 0.6758, 0.5616, 0.5754], ["O", 0.1457, 0.2838, 0.7613], ["Al", 0.6609, 0.0919, 0.9241], ["Al", 0.5517, 0.5869, 0.4877], ["O", 0.5374, 0.6977, 0.2327], ["O", 0.4353, 0.5104, 0.5608], ["O", 0.341, 0.7837, 0.1294], ["Al", 0.2462, 0.0219, 0.4423], ["Al", 0.7212, 0.5721, 0.7253], ["O", 0.8984, 0.2042, 0.3445], ["Al", 0.3593, 0.0672, 0.9081], ["O", 0.3192, 0.0856, 0.5598], ["O", 0.9382, 0.2939, 0.8392], ["O", 0.5209, 0.7396, 0.4645], ["Al", 0.8345, 0.994, 0.7668], ["O", 0.2838, 0.3077, 0.563], ["Al", 0.0295, 0.9937, 0.5611], ["O", 0.1622, 0.908, 0.5272], ["O", 0.6609, 0.1487, 0.2938], ["O", 0.7637, 0.4216, 0.9601], ["Al", 0.6833, 0.795, 0.9782], ["Al", 0.2952, 0.5615, 0.5996], ["Al", 0.6982, 0.1489, 0.6549], ["Al", 0.8929, 0.7628, 0.6397], ["Al", 0.6299, 0.8625, 0.7026], ["Al", 0.7674, 0.9232, 0.4597], ["O", 0.1043, 0.1527, 0.1764], ["O", 0.0986, 0.0827, 0.6837], ["Al", 0.8904, 0.9303, 0.0385], ["Al", 0.4313, 0.6479, 0.1248], ["Al", 0.5286, 0.8271, 0.3234], ["O", 0.7187, 0.387, 0.1899], ["O", 0.3353, 0.5492, 0.19], ["O", 0.2962, 0.723, 0.5839], ["O", 0.9166, 0.77, 0.0278], ["O", 0.8668, 0.128, 0.6855], ["O", 0.3177, 0.3576, 0.3349], ["O", 0.5004, 0.9313, 0.622], ["O", 0.6088, 0.5718, 0.8412], ["O", 0.1669, 0.7233, 0.3563], ["O", 0.1226, 0.7256, 0.8908], ["O", 0.7117, 0.8134, 0.826], ["O", 0.9476, 0.9032, 0.6932], ["O", 0.9313, 0.2863, 0.0992], ["Pr", 0.0021, 0.5917, 0.3274], ["Al", 0.2161, 0.2437, 0.2507], ["O", 0.3776, 0.9153, 0.3717], ["Al", 0.6554, 0.5324, 0.9839], ["Al", 0.218, 0.5991, 0.8777], ["Al", 0.2414, 0.1932, 0.669], ["O", 0.5127, 0.7397, 0.7127], ["O", 0.5689, 0.4885, 0.3693], ["Pr", 0.4827, 0.3149, 0.4521], ["Al", 0.7894, 0.3277, 0.8346], ["O", 0.1002, 0.512, 0.9408], ["O", 0.3605, 0.1343, 0.7655], ["O", 0.8967, 0.0151, 0.1894], ["O", 0.7513, 0.8254, 0.5853], ["O", 0.2088, 0.1073, 0.948], ["O", 0.9287, 0.9346, 0.4399], ["O", 0.8192, 0.0185, 0.9201], ["O", 0.9998, 0.2964, 0.5811], ["O", 0.9243, 0.5495, 0.1106], ["Al", 0.845, 0.4153, 0.0985], ["Al", 0.4345, 0.795, 0.5863], ["O", 0.2641, 0.3163, 0.1178], ["O", 0.5512, 0.182, 0.6069], ["Al", 0.0039, 0.2129, 0.7168], ["O", 0.2208, 0.5439, 0.7332], ["Al", 0.948, 0.1663, 0.1949], ["O", 0.5177, 0.9478, 0.1877], ["Al", 0.2016, 0.7665, 0.2081], ["Al", 0.0333, 0.65, 0.0135], ["Al", 0.3817, 0.0095, 0.2437], ["Al", 0.635, 0.2561, 0.1757], ["O", 0.7154, 0.3059, 0.4966], ["O", 0.7253, 0.6574, 0.0361], ["O", 0.5116, 0.0358, 0.9433], ["O", 0.74, 0.0698, 0.5101], ["O", 0.1288, 0.9156, 0.2187], ["Al", 0.7547, 0.1846, 0.4074], ["Pr", 0.0225, 0.4935, 0.674], ["O", 0.8593, 0.6394, 0.7279], ["Al", 0.7768, 0.4378, 0.5415], ["Al", 0.8329, 0.6907, 0.1509], ["O", 0.674, 0.1357, 0.0779]]}, "run_times": ["r²SCAN and HSE06 on the channel's crystal in our DFT code (4 atoms): 11 s on 16 vCPUs (Intel Xeon).", "melt and quench of the insulator on the channel with PET-MAD, 10 runs (302 atoms): 837 to 2,326 s each on 16 vCPUs (AMD EPYC, Intel Xeon).", "r²SCAN relaxation of the stack in our DFT code, 10 runs (392 atoms): 402 to 1,560 s each on 16 vCPUs (AMD EPYC, Intel Xeon).", "melt, quench and vibrations of the glass with PET-MAD, on its energy's gradient, 6 runs (120 atoms): 4,096 to 5,014 s each on 4 vCPUs (AMD EPYC).", "r²SCAN relaxation of the glass in our DFT code, 6 runs (120 atoms): 87 to 189 s each on 16 vCPUs (AMD EPYC, Intel Xeon).", "levels of the glass in our DFT code, once with HSE06 and twice with dielectric-dependent PBE0, 6 runs (120 atoms): 158 to 333 s each on 16 vCPUs (AMD EPYC, Intel Xeon)."]}